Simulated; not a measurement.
{"formula": "Rh10GeAs4", "space_group": "R-3m", "property": "plasma frequency and Fermi velocity", "method": {"name": "r²SCAN", "program": "The DFT code and BoltzTraP2 26.3.1", "known_error": "In our tests on 28 metals, its plasma frequencies missed the measured ones by 13% in the median and were mostly too high, most of all in the magnets Fe and FeSn, at 1.7 and 2.6 times the measured."}, "notes": ["BoltzTraP2 interpolated the bands from 4807 irreducible k-points. The sums over the Fermi surface are at 300 K, without spin–orbit coupling. The plasma frequency is Drude's, unscreened. All electrons are taken to have one mean free path λ, which isn't calculated. Correlations that make electrons heavier are left out."], "values": {"plasma_frequency_eV": 6.06, "rms_fermi_velocity_1e5_m_per_s": 7.39, "resistivity_times_mean_free_path_1e-16_ohm_m2": 10.1, "lowest_plasma_frequency_eV": 5.73, "highest_plasma_frequency_eV": 6.22, "resistivity_times_mean_free_path_along_best_axis_1e-16_ohm_m2": 9.44, "resistivity_times_mean_free_path_along_worst_axis_1e-16_ohm_m2": 11.6}, "structure": {"cell": {"a": 4.027, "c": 49.264}, "sites": [["Rh", "6c", 0, 0, 0.0506], ["Rh", "6c", 0, 0, 0.15], ["Rh", "6c", 0, 0, 0.2498], ["Rh", "6c", 0, 0, 0.3503], ["Rh", "6c", 0, 0, 0.45], ["Ge", "3a", 0, 0, 0], ["As", "6c", 0, 0, 0.2], ["As", "6c", 0, 0, 0.3998]], "relaxed_in": "r²SCAN", "starting_structure": "a calculated one, made by putting other elements into a structure from the Materials Project or the Crystallography Open Database and relaxing it with the learned potential PET-OMat"}, "ground_state": {"method": "r²SCAN", "program": "dft", "energy_above_hull_meV_per_atom": 6, "magnetic_order": "none"}, "notes_on_the_results": {"notes": ["The plasma frequency is 6.22 eV in the ab plane and 5.73 along c, with a root mean square of 6.06. On their own k-mesh, these sums have 0.40 states per eV and atom at the Fermi level.", "The resistivity times λ is 9.44 × 10⁻¹⁶ Ω m² in the ab plane and 11.6 along c, with a harmonic mean of 10.1."]}, "run_times": {"this_property": ["r²SCAN single point with band energies, 17 runs (15 atoms, 200 k-points): from 8 s (bands at 40 k-points) to 47 s (bands at 702 k-points) on 16 vCPUs (AMD EPYC), summing to 9.1 min.", "BoltzTraP2, band interpolation and Boltzmann transport, 5 runs (15 atoms): from 5 s (9 bands, 40 irreducible k-points) to 25 s (10 bands, 1,633 irreducible k-points) on 4 vCPUs (AMD EPYC), summing to 56 s.", "BoltzTraP2, band interpolation and Boltzmann transport (15 atoms, 10 bands, 4,807 irreducible k-points): 90 s on 32 vCPUs (Intel Xeon).", "Together these used 3.3 vCPU-hours."]}}